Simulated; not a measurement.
{"material": "amorphous SiO₂/largely crystalline HfO₂ with an oxide layer of 50% Al and 50% Bi", "family": "dipole layers between amorphous silica and largely crystalline hafnia", "design": {"dopant": "Bi", "codopant": "Al", "share": 50}, "added_cations_1e14_per_cm2": {"Al": 3.63, "Bi": 3.63}, "method": "Learned potentials made this structure. NEP89 quenched the two films, and PET-MAD relaxed them, and then, with every mass set to 25 u, melted the middle of the stack at 5000 K, held it at 3200 K for 4.5 ps, cooled it to 1400 K in 9 ps and then to 100 K, and relaxed it. r²SCAN at 500 eV (PAW, Γ point, dipole correction) then relaxed it for up to 12 steps, towards 0.12 eV/Å. Atoms tagged 0 stayed where the potentials put them, and those tagged 2 moved as one body. The undoped stacks' and crystalline oxides' values were calculated beforehand in the DFT code, with the same PAW files. A threshold shift is the vacuum step of a blank, which is the same stack with a layer of HfO₂, less this stack's.", "check_against_measurements": "This method missed its check: for six elements, differences between mean shifts were 0.32 V off, where 0.25 was allowed and predicting no change gives 0.44. That supports a large change's direction, and not its size. The other quantities are unchecked. Measured with Al alone, in other stacks: +40 mV for each 10¹⁴/cm² (Suarez-Segovia et al., IEEE Electron Device Letters), and +0.12 V for 0.56 nm of its oxide (Zheng et al., IEEE Transactions on Electron Devices, 2022). No measured shift was compared for Bi.", "limits": "There is no silicon channel, gate metal or fixed charge, and the layer was put at the interface by hand. The potentials have no explicit long-range electrostatics. PET-MAD's energies favour large dipoles more than r²SCAN's do, so it probably exaggerates differences between layers. The slab's free faces can set its gap. The melt's height is fixed by an assumed volume for each oxide, which the added thickness mostly repeats.", "note": "This is one small glass. Its step scatters from glass to glass by 0.6 to 1.2 V, depending on the layer, so only the mean of many is a prediction. A state's shares are as the DFT code divides it among the atoms, and another division would give other shares.", "zero_of_the_shifts": "The blank only adds HfO₂ to HfO₂, which should shift nothing, yet its vacuum step lies 0.26 ± 0.05 V from that of the stack with no layer, for an unknown cause. So the zero of these shifts is unsure by about that much, and those from the blank were mostly more negative than the measured ones.", "threshold_shift_of_all_cells_V": {"mean": -0.333, "standard_error": 0.073, "cells": 126, "mean_from_the_stack_with_no_layer": -0.07}, "r2SCAN": {"vacuum_step_hafnia_less_silica_eV": -0.319, "slab_gap_eV": 3.534, "highest_filled_state_shares": {"O": 0.9, "Si": 0.0, "Hf": 0.03, "Bi": 0.06, "Al": 0.01}, "lowest_empty_state_shares": {"O": 0.46, "Si": 0.02, "Hf": 0.04, "Bi": 0.47, "Al": 0.01}, "threshold_shift_V": -1.522, "largest_force_left_eV_per_angstrom": 0.107, "dopants": {"Al": {"effective_coordination_number": 4.42, "oxygen_bond_angstrom": 1.799, "share_of_its_oxygens_on_Si": 0.18, "share_of_its_oxygens_on_Hf": 0.82}, "Bi": {"effective_coordination_number": 3.83, "oxygen_bond_angstrom": 2.205, "share_of_its_oxygens_on_Si": 0.33, "share_of_its_oxygens_on_Hf": 0.67}}, "Si_O_Si_bridges": 43, "oxygens_on_one_Si": 10, "O_O_bonds": 0}, "structure_from_the_learned_potentials": {"cell_angstrom": [10.5, 10.5, 29.0], "elements": "O Si O Si O O Si Si O Si O Si O O O O Si O O O O Si Si O O O Si O O O O O Si O O O O Si O O O O Si O O Si Si Si O O O Si O O Si O O O O O O Si Si O O O O O Si Si Si Si O Hf O O Hf O O O Hf Hf O O O Hf O Hf O Hf O O Hf O O O O Hf O O O O O Hf Hf O O Hf Hf O O Hf Hf O Hf O O Hf O O O O O O O O Hf O Hf O Hf O O O O O O Hf O O O Hf Hf Hf O O O Bi O O Al Al Al O O O O Bi O O Bi Al O Bi", "tags": "00111000011111000101011110011001010101110110101111110011011000000000001111222222211212111121222212111111212122222222212111122221112212121111211111111111111111111111", "positions_angstrom": [[10.264, 2.8, 5.398], [2.263, 7.018, 6.943], [4.52, 5.117, 12.393], [8.472, 9.868, 14.139], [3.916, 7.366, 10.913], [3.798, 2.827, 8.188], [10.419, 5.594, 7.438], [8.931, 3.667, 5.907], [3.517, 6.931, 5.94], [5.131, 8.008, 11.733], [4.372, 1.007, 9.952], [4.429, 2.618, 9.697], [7.453, 2.352, 12.166], [4.657, 8.62, 13.149], [2.628, 7.058, 8.523], [5.298, 7.05, 7.764], [6.586, 6.3, 8.356], [0.163, 1.929, 13.128], [7.691, 7.498, 8.421], [8.737, 6.758, 10.622], [1.378, 5.684, 6.76], [0.654, 0.441, 12.861], [6.812, 0.86, 12.075], [6.005, 3.103, 9.93], [0.609, 0.032, 11.237], [4.754, 1.205, 6.246], [3.985, 2.627, 6.583], [8.786, 2.737, 9.833], [1.018, 5.059, 17.816], [5.816, 10.239, 8.217], [1.142, 0.468, 6.029], [5.532, 9.157, 10.668], [9.658, 3.0, 8.469], [2.116, 4.383, 12.97], [2.437, 2.69, 6.035], [5.31, 0.895, 12.672], [10.167, 6.987, 8.215], [7.317, 6.108, 11.068], [3.462, 3.312, 10.789], [6.919, 0.672, 10.455], [7.506, 3.908, 5.121], [1.45, 8.206, 10.493], [5.619, 10.478, 9.782], [3.308, 9.922, 7.339], [7.702, 4.594, 11.452], [5.055, 7.336, 6.176], [0.594, 9.5, 9.965], [9.066, 7.586, 9.256], [6.296, 5.838, 9.838], [10.102, 9.996, 13.801], [9.544, 9.043, 9.729], [3.131, 4.623, 11.706], [1.452, 8.335, 6.435], [1.031, 9.946, 8.435], [2.552, 7.066, 10.13], [0.792, 4.374, 15.14], [5.306, 8.948, 5.953], [2.245, 5.586, 10.716], [7.635, 5.161, 14.152], [5.923, 6.235, 5.311], [10.247, 4.506, 8.621], [1.723, 9.815, 7.013], [6.281, 4.722, 5.882], [6.855, 5.044, 7.372], [4.933, 3.802, 5.954], [8.547, 2.899, 7.29], [9.44, 5.187, 6.217], [0.447, 2.175, 7.884], [0.943, 2.064, 6.314], [4.836, 10.209, 6.911], [2.276, 4.713, 14.568], [7.459, 3.15, 10.709], [4.909, 0.486, 15.486], [0.883, 9.174, 18.462], [0.709, 6.218, 23.816], [0.704, 8.66, 23.877], [9.459, 2.272, 23.454], [2.455, 6.267, 21.857], [4.205, 6.217, 23.814], [2.456, 1.02, 21.873], [2.455, 7.513, 23.446], [2.592, 1.344, 19.75], [0.853, 8.692, 16.525], [9.456, 8.992, 22.064], [2.72, 8.062, 18.945], [5.958, 2.272, 23.455], [4.264, 10.353, 20.159], [5.977, 1.117, 19.82], [4.484, 2.358, 19.526], [2.308, 6.136, 19.221], [5.953, 6.271, 21.856], [9.053, 3.68, 16.039], [0.708, 4.854, 22.339], [2.456, 3.738, 22.058], [7.707, 8.66, 23.879], [0.707, 3.416, 23.874], [7.654, 10.319, 20.261], [9.456, 7.516, 23.447], [7.707, 4.982, 20.268], [2.509, 0.049, 18.166], [0.694, 4.942, 20.208], [4.126, 5.412, 20.096], [4.012, 8.422, 16.368], [9.399, 6.114, 19.716], [4.206, 10.106, 22.355], [0.74, 10.29, 20.2], [9.459, 6.268, 21.86], [7.666, 6.809, 15.35], [7.708, 10.108, 22.357], [5.958, 3.742, 22.06], [7.708, 0.974, 23.832], [2.457, 2.27, 23.455], [0.706, 10.106, 22.356], [9.46, 3.738, 22.056], [7.71, 4.854, 22.336], [0.71, 0.973, 23.832], [4.204, 8.658, 23.875], [9.518, 1.177, 19.737], [4.208, 0.972, 23.831], [6.576, 2.467, 16.725], [6.098, 10.48, 17.948], [6.203, 4.818, 18.163], [2.35, 2.964, 18.462], [5.958, 8.996, 22.068], [7.71, 3.417, 23.87], [5.957, 1.024, 21.873], [5.956, 7.514, 23.446], [8.296, 8.268, 14.236], [7.596, 8.994, 18.563], [9.725, 6.432, 15.594], [4.206, 4.854, 22.338], [2.455, 8.992, 22.064], [3.556, 5.836, 17.547], [9.457, 1.019, 21.874], [0.366, 7.404, 19.248], [7.705, 6.219, 23.81], [2.547, 6.326, 14.923], [4.169, 9.226, 18.155], [0.767, 2.234, 20.181], [7.488, 7.958, 16.924], [4.206, 3.415, 23.871], [7.858, 3.559, 17.836], [4.103, 10.37, 13.854], [6.029, 6.146, 19.689], [5.589, 8.004, 18.965], [7.838, 0.194, 15.365], [5.51, 6.156, 15.302], [5.612, 4.339, 14.078], [7.731, 10.274, 12.767], [9.425, 10.071, 18.358], [3.962, 6.718, 16.034], [0.761, 3.572, 18.948], [6.432, 0.79, 16.277], [6.458, 7.084, 12.034], [7.932, 7.473, 19.76], [9.749, 2.785, 18.398], [8.925, 5.376, 17.887], [0.643, 7.808, 14.754], [3.534, 3.934, 15.205], [2.15, 0.073, 13.442], [9.515, 3.643, 13.941], [10.225, 5.008, 16.6], [7.598, 2.223, 19.402], [4.246, 3.687, 17.576]]}, "structure_after_r2SCAN": {"cell_angstrom": [10.5, 10.5, 29.0], "elements": "O Si O Si O O Si Si O Si O Si O O O O Si O O O O Si Si O O O Si O O O O O Si O O O O Si O O O O Si O O Si Si Si O O O Si O O Si O O O O O O Si Si O O O O O Si Si Si Si O Hf O O Hf O O O Hf Hf O O O Hf O Hf O Hf O O Hf O O O O Hf O O O O O Hf Hf O O Hf Hf O O Hf Hf O Hf O O Hf O O O O O O O O Hf O Hf O Hf O O O O O O Hf O O O Hf Hf Hf O O O Bi O O Al Al Al O O O O Bi O O Bi Al O Bi", "tags": "00111000011111000101011110011001010101110110101111110011011000000000001111222222211212111121222212111111212122222222212111122221112212121111211111111111111111111111", "positions_angstrom": [[10.264, 2.8, 5.398], [2.263, 7.018, 6.943], [4.549, 5.012, 12.316], [8.632, 9.5, 13.97], [3.931, 7.325, 10.874], [3.798, 2.827, 8.188], [10.419, 5.594, 7.438], [8.931, 3.667, 5.907], [3.517, 6.931, 5.94], [5.174, 7.901, 11.697], [4.401, 0.92, 9.97], [4.454, 2.524, 9.67], [7.56, 2.223, 12.12], [4.7, 8.491, 13.114], [2.628, 7.058, 8.523], [5.298, 7.05, 7.764], [6.586, 6.3, 8.356], [0.146, 1.638, 13.18], [7.691, 7.498, 8.421], [8.743, 6.673, 10.591], [1.378, 5.684, 6.76], [0.739, 0.215, 12.845], [6.979, 0.701, 12.042], [6.033, 2.99, 9.887], [0.692, -0.031, 11.199], [4.754, 1.205, 6.246], [3.985, 2.627, 6.583], [8.83, 2.637, 9.811], [1.238, 4.566, 17.65], [5.816, 10.239, 8.217], [1.142, 0.468, 6.029], [5.622, 9.048, 10.638], [9.658, 3.0, 8.469], [2.152, 4.159, 12.864], [2.437, 2.69, 6.035], [5.494, 0.722, 12.676], [10.167, 6.987, 8.215], [7.328, 6.006, 11.03], [3.476, 3.216, 10.731], [6.99, 0.58, 10.41], [7.506, 3.908, 5.121], [1.43, 8.126, 10.48], [5.658, 10.401, 9.793], [3.308, 9.922, 7.339], [7.703, 4.481, 11.333], [5.055, 7.336, 6.176], [0.611, 9.446, 9.948], [9.064, 7.561, 9.263], [6.273, 5.804, 9.816], [10.267, 9.632, 13.69], [9.552, 9.006, 9.746], [3.163, 4.522, 11.639], [1.452, 8.335, 6.435], [1.031, 9.946, 8.435], [2.556, 7.013, 10.126], [1.019, 3.897, 15.081], [5.306, 8.948, 5.953], [2.266, 5.527, 10.7], [7.774, 4.804, 13.906], [5.923, 6.235, 5.311], [10.247, 4.506, 8.621], [1.723, 9.815, 7.013], [6.281, 4.722, 5.882], [6.855, 5.044, 7.372], [4.933, 3.802, 5.954], [8.547, 2.899, 7.29], [9.44, 5.187, 6.217], [0.447, 2.175, 7.884], [0.943, 2.064, 6.314], [4.836, 10.209, 6.911], [2.446, 4.322, 14.47], [7.485, 3.016, 10.664], [5.009, 0.179, 15.481], [1.166, 8.627, 18.297], [1.0, 5.62, 23.603], [0.994, 8.061, 23.664], [9.749, 1.674, 23.242], [2.745, 5.669, 21.644], [4.495, 5.618, 23.601], [2.746, 0.421, 21.66], [2.745, 6.915, 23.233], [2.864, 0.812, 19.553], [1.096, 8.178, 16.344], [9.746, 8.394, 21.851], [2.997, 7.515, 18.785], [6.248, 1.673, 23.242], [4.547, 9.814, 19.964], [6.273, 0.58, 19.628], [4.78, 1.812, 19.282], [2.587, 5.584, 19.062], [6.243, 5.673, 21.643], [9.204, 3.316, 15.805], [0.998, 4.256, 22.126], [2.746, 3.139, 21.845], [7.997, 8.062, 23.666], [0.997, 2.818, 23.66], [7.934, 9.761, 20.056], [9.746, 6.917, 23.234], [8.004, 4.394, 20.03], [2.765, -0.486, 17.999], [0.975, 4.365, 20.016], [4.423, 4.834, 19.894], [4.28, 7.963, 16.238], [9.7, 5.57, 19.533], [4.496, 9.508, 22.142], [1.015, 9.727, 20.007], [9.749, 5.669, 21.647], [7.852, 6.425, 15.102], [7.998, 9.509, 22.144], [6.248, 3.144, 21.847], [7.998, 0.376, 23.619], [2.747, 1.671, 23.242], [0.996, 9.508, 22.143], [9.75, 3.139, 21.843], [8.0, 4.256, 22.124], [1.0, 0.374, 23.619], [4.494, 8.06, 23.662], [9.789, 0.631, 19.522], [4.498, 0.374, 23.618], [6.835, 1.974, 16.62], [6.366, 9.937, 17.785], [6.443, 4.308, 17.958], [2.639, 2.469, 18.294], [6.248, 8.398, 21.855], [8.0, 2.818, 23.657], [6.247, 0.425, 21.66], [6.246, 6.916, 23.233], [8.432, 7.898, 13.963], [7.874, 8.448, 18.394], [9.935, 5.976, 15.322], [4.496, 4.255, 22.125], [2.745, 8.394, 21.851], [3.804, 5.318, 17.374], [9.747, 0.42, 21.661], [0.658, 6.862, 19.088], [7.995, 5.621, 23.597], [2.719, 5.922, 14.844], [4.443, 8.7, 18.038], [1.027, 1.672, 19.944], [7.779, 7.456, 16.729], [4.496, 2.817, 23.658], [8.123, 3.079, 17.688], [4.201, 10.241, 13.809], [6.32, 5.605, 19.501], [5.881, 7.458, 18.786], [7.962, -0.289, 15.236], [5.702, 5.749, 15.134], [5.74, 4.016, 13.837], [7.947, 10.093, 12.626], [9.705, 9.522, 18.17], [4.174, 6.275, 15.915], [1.026, 3.035, 18.722], [6.608, 0.317, 16.178], [6.479, 6.958, 12.024], [8.217, 6.913, 19.564], [10.016, 2.266, 18.158], [9.165, 4.917, 17.698], [0.878, 7.376, 14.55], [3.733, 3.501, 14.954], [2.258, -0.072, 13.376], [9.725, 3.469, 13.753], [10.434, 4.572, 16.436], [7.896, 1.679, 19.232], [4.537, 3.159, 17.39]]}, "run_times": ["melt and quench of 2 cells with the learned potential PET-MAD, 64 runs (164 atoms): 3,528 to 5,524 s each on 4 vCPUs (AMD EPYC).", "r²SCAN relaxation, 128 runs (164 atoms): 132 to 892 s each on 16 vCPUs (AMD EPYC, Intel Xeon).", "HSE06 single point, 4 runs (164 atoms): 434 to 742 s each on 16 vCPUs (AMD EPYC, Intel Xeon)."]}